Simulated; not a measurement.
{"series": "one dangling bond's passivants (at H113, a dangling bond on Si, backed by two Si and one O) in a stack of HfO₂ on Si(001), by the passivant", "what_changes": "the passivant", "about": "These values are gathered from the members' own records, and the series may have further members that aren't given here. A pair of members is compared in the methods that have both. The methods disagree on it if two put it in opposite orders, each by more than any stated margin, and it's otherwise too close to tell if one is within that margin. Signs are counted likewise. A percentage is null where the mean size is within the margin. Agreement between methods doesn't show that they're right.", "quantities": [{"quantity": "the energy that passivation takes up, in eV, with atoms exchanged with their elements and the Fermi level at mid-gap in Si", "methods_and_checks": ["Plane-wave PAW DFT, with waves that fade out about a cutoff of 510 eV and end at 561, the one k-point (¼, ¼, ¼) and 0.01 eV of Gaussian smearing. The meta-GGA r²SCAN and the screened hybrid HSE06 each relaxed all the atoms, at a fixed lattice. The learned potential PET-MAD proposed the forms. Each defect is in its lowest held charge, and a group such as OH is whole unless a note says otherwise. A layer's band edges are calculated apart, in the same functional on a k-mesh, and lined up by the potential at its inner atoms. They are the bulk material's, and lack a thin layer's confinement, though a monolayer's are those of the lone sheet. A crystal's have r²SCAN's shift from spin–orbit coupling, which nothing else has, and a glass's lie in the tails of its bands. Against 10 measured activation energies of H₂'s reaction with dangling bonds and of the H's loss, with zero-point terms, HSE06 was 0.35 eV off on average (16% of their size). That missed our marks, but beat predicting no change between like cases. The others' mean misses were: HISS 0.36 eV (17%), r²SCAN 0.39 eV (18%). At the Si and Ge of a channel, its barriers counted from H₂ in the gas were on average 0.33 eV too low (21%), and its energies to free an H atom 0.48 eV too high (18%). Some of the measured barriers count from H₂ dissolved in the oxide, which could move that first error by 0.1 eV (6%) either way. Those are all in Si, SiGe, SiC or SiO₂, and no other material's, passivant's or step's energy was checked. r²SCAN's anharmonic X–H stretches were on average 2.6% from 12 measured ones, some of them on free surfaces. That failed our check, as it did no better between like cases than predicting no change. Against 10 measured levels of dangling bonds at Si and SiC under SiO₂, HSE06 was 0.58 eV off on average (28% of the gap). That failed our check, as it did no better between like cases than predicting no change. On Si its +1/0 levels were on average 0.31 eV too low (28%), and its 0/−1 levels 0.13 eV too high (12%). On SiC those of a C adatom over a second-layer C, which may not be the measured centre, were 2.01 eV too high (62%). Against 46 measured levels of main-group defects in bulk crystals, placed in the middle of such stacks' channels, HSE06 gave a value for 43, and was 0.13 eV off on average (7% of the gap). That missed our marks, but beat predicting no change between like cases. Against 24 measured levels of transition metals placed likewise, HSE06 was 0.18 eV off on average (13% of the gap). That passed our check. Against 9 measured levels in insulators, which are less surely assigned, HSE06 gave a value for 7, and was 0.54 eV off on average (8% of the insulator's calculated gap), mostly too low. That missed our marks, but beat predicting no change between like cases. Against 36 measured valence offsets at insulators, HSE06 was 0.73 eV off on average (36% of their size), mostly too low. That missed our marks, but beat predicting no change between like cases. HSE06's isotropic hyperfine couplings were a median of 22% from 9 measured ones. That missed our marks, but beat predicting no change between like cases. For HfO₂ on Si(001), the HSE06 barrier for holes from Si into amorphous HfO₂, as a mean over its interfaces, is 0.20 eV (8%) under the median of 6 laboratories' measurements, which span 0.6 eV. For HfO₂ on Si(001), the HSE06 barrier for electrons from the valence edge of Si into amorphous HfO₂, as a mean over its interfaces, is 0.07 eV (2%) under one laboratory's measurement. "], "members": [{"member": "As in place of the Si", "HSE06": -0.15, "HISS": -0.13, "r²SCAN": -0.1}, {"member": "B in place of the Si", "HSE06": -0.06, "HISS": 0.02, "r²SCAN": 0.03}, {"member": "Br", "note": "The stack was built round an H atom at this site, so a larger passivant may have less room than one that was there as the insulator grew. In HSE06 the passivant isn't only a cap, as it also bonds to other atoms: in charge 0, Hf146. Such a charge's energies aren't those of one bond.", "HSE06": -1.78, "HISS": -1.93, "r²SCAN": -1.96}, {"member": "CH₃", "note": "The stack was built round an H atom at this site, so a larger passivant may have less room than one that was there as the insulator grew.", "HSE06": -1.69, "HISS": -1.89, "r²SCAN": -1.72}, {"member": "Cl", "note": "The stack was built round an H atom at this site, so a larger passivant may have less room than one that was there as the insulator grew. In HSE06 the passivant isn't only a cap, as it also bonds to other atoms: in charge 0, Hf146. Such a charge's energies aren't those of one bond.", "HSE06": -2.5, "HISS": -2.66, "r²SCAN": -2.67}, {"member": "F", "note": "The stack was built round an H atom at this site, so a larger passivant may have less room than one that was there as the insulator grew.", "HSE06": -5.31, "HISS": -5.57, "r²SCAN": -5.39}, {"member": "H", "HSE06": -1.33, "HISS": -1.41, "r²SCAN": -1.29}, {"member": "NH₂", "note": "The stack was built round an H atom at this site, so a larger passivant may have less room than one that was there as the insulator grew.", "HSE06": -2.49, "HISS": -2.73, "r²SCAN": -2.57}, {"member": "O", "note": "At mid-gap HSE06 has the charge 0 when bare, and −1 with the passivant. The stack was built round an H atom at this site, so a larger passivant may have less room than one that was there as the insulator grew. In HSE06 the passivant isn't only a cap, as it also bonds to other atoms: in charge −1, Hf146. Such a charge's energies aren't those of one bond.", "HSE06": -3.56, "HISS": -3.69, "r²SCAN": -3.84}, {"member": "OH", "note": "The stack was built round an H atom at this site, so a larger passivant may have less room than one that was there as the insulator grew.", "HSE06": -4.78, "HISS": -5.07, "r²SCAN": -4.85}, {"member": "P in place of the Si", "HSE06": -0.31, "HISS": -0.27, "r²SCAN": -0.21}, {"member": "S", "note": "At mid-gap HSE06 has the charge 0 when bare, and −1 with the passivant. The stack was built round an H atom at this site, so a larger passivant may have less room than one that was there as the insulator grew. In HSE06 the passivant isn't only a cap, as it also bonds to other atoms: in charge +1, Si93; in charge 0, Si93 and Hf146; in charge −1, Hf146 and Hf163. Such a charge's energies aren't those of one bond. With the passivant: In HSE06's charge +1 every held start rebonded, so that the defect left the site at which it was made, or spread into the glass. A level to a charge that stayed includes that rearrangement, which needn't be undone when the carrier returns.", "HSE06": -1.37, "HISS": -1.43, "r²SCAN": -1.56}, {"member": "SH", "note": "The stack was built round an H atom at this site, so a larger passivant may have less room than one that was there as the insulator grew. In HSE06 the passivant isn't only a cap, as it also bonds to other atoms: in charge 0, Hf146 and Hf163. Such a charge's energies aren't those of one bond.", "HSE06": -1.57, "HISS": -1.75, "r²SCAN": -1.61}, {"member": "Sb in place of the Si", "HSE06": -0.16, "HISS": -0.16, "r²SCAN": -0.2}], "agreement": {"margin": 0.05, "all methods": {"on_each_member's_sign": {"agree": 13, "disagree": 0, "too_close_to_tell": 1}, "on_each_pair's_order": {"agree": 85, "disagree": 1, "too_close_to_tell": 5}}, "HISS against HSE06": {"on_each_member's_sign": {"agree": 13, "disagree": 0, "too_close_to_tell": 1}, "on_each_pair's_order": {"agree": 87, "disagree": 0, "too_close_to_tell": 4}, "mean_difference": -0.115, "mean_absolute_difference_as_percent_of_the_mean_size": 7.0, "mean_absolute_difference_in_changes_between_members_as_percent_of_their_mean_size": 7.4}, "r²SCAN against HSE06": {"on_each_member's_sign": {"agree": 13, "disagree": 0, "too_close_to_tell": 1}, "on_each_pair's_order": {"agree": 86, "disagree": 0, "too_close_to_tell": 5}, "mean_difference": -0.0629, "mean_absolute_difference_as_percent_of_the_mean_size": 5.3, "mean_absolute_difference_in_changes_between_members_as_percent_of_their_mean_size": 6.9}}}, {"quantity": "the level 0/−1 with the passivant, in eV over the valence edge of Si", "methods_and_checks": ["Plane-wave PAW DFT, with waves that fade out about a cutoff of 510 eV and end at 561, the one k-point (¼, ¼, ¼) and 0.01 eV of Gaussian smearing. The meta-GGA r²SCAN and the screened hybrid HSE06 each relaxed all the atoms, at a fixed lattice. The learned potential PET-MAD proposed the forms. Each defect is in its lowest held charge, and a group such as OH is whole unless a note says otherwise. A layer's band edges are calculated apart, in the same functional on a k-mesh, and lined up by the potential at its inner atoms. They are the bulk material's, and lack a thin layer's confinement, though a monolayer's are those of the lone sheet. A crystal's have r²SCAN's shift from spin–orbit coupling, which nothing else has, and a glass's lie in the tails of its bands. Against 10 measured activation energies of H₂'s reaction with dangling bonds and of the H's loss, with zero-point terms, HSE06 was 0.35 eV off on average (16% of their size). That missed our marks, but beat predicting no change between like cases. The others' mean misses were: HISS 0.36 eV (17%), r²SCAN 0.39 eV (18%). At the Si and Ge of a channel, its barriers counted from H₂ in the gas were on average 0.33 eV too low (21%), and its energies to free an H atom 0.48 eV too high (18%). Some of the measured barriers count from H₂ dissolved in the oxide, which could move that first error by 0.1 eV (6%) either way. Those are all in Si, SiGe, SiC or SiO₂, and no other material's, passivant's or step's energy was checked. r²SCAN's anharmonic X–H stretches were on average 2.6% from 12 measured ones, some of them on free surfaces. That failed our check, as it did no better between like cases than predicting no change. Against 10 measured levels of dangling bonds at Si and SiC under SiO₂, HSE06 was 0.58 eV off on average (28% of the gap). That failed our check, as it did no better between like cases than predicting no change. On Si its +1/0 levels were on average 0.31 eV too low (28%), and its 0/−1 levels 0.13 eV too high (12%). On SiC those of a C adatom over a second-layer C, which may not be the measured centre, were 2.01 eV too high (62%). Against 46 measured levels of main-group defects in bulk crystals, placed in the middle of such stacks' channels, HSE06 gave a value for 43, and was 0.13 eV off on average (7% of the gap). That missed our marks, but beat predicting no change between like cases. Against 24 measured levels of transition metals placed likewise, HSE06 was 0.18 eV off on average (13% of the gap). That passed our check. Against 9 measured levels in insulators, which are less surely assigned, HSE06 gave a value for 7, and was 0.54 eV off on average (8% of the insulator's calculated gap), mostly too low. That missed our marks, but beat predicting no change between like cases. Against 36 measured valence offsets at insulators, HSE06 was 0.73 eV off on average (36% of their size), mostly too low. That missed our marks, but beat predicting no change between like cases. HSE06's isotropic hyperfine couplings were a median of 22% from 9 measured ones. That missed our marks, but beat predicting no change between like cases. For HfO₂ on Si(001), the HSE06 barrier for holes from Si into amorphous HfO₂, as a mean over its interfaces, is 0.20 eV (8%) under the median of 6 laboratories' measurements, which span 0.6 eV. For HfO₂ on Si(001), the HSE06 barrier for electrons from the valence edge of Si into amorphous HfO₂, as a mean over its interfaces, is 0.07 eV (2%) under one laboratory's measurement. "], "members": [{"member": "As in place of the Si", "note": "In HSE06 these two charges are never the lowest together.", "HSE06": 0.97, "HISS": 1.14, "TASK": 0.51, "r²SCAN": 0.57}, {"member": "P in place of the Si", "note": "In HSE06 these two charges are never the lowest together.", "HSE06": 1.29, "HISS": 1.47, "TASK": 0.8, "r²SCAN": 0.84}, {"member": "S", "note": "In HSE06 these two charges are never the lowest together. The stack was built round an H atom at this site, so a larger passivant may have less room than one that was there as the insulator grew. In HSE06 the passivant isn't only a cap, as it also bonds to other atoms: in charge +1, Si93; in charge 0, Si93 and Hf146; in charge −1, Hf146 and Hf163. Such a charge's energies aren't those of one bond. With the passivant: In HSE06's charge +1 every held start rebonded, so that the defect left the site at which it was made, or spread into the glass. A level to a charge that stayed includes that rearrangement, which needn't be undone when the carrier returns.", "HSE06": 0.16, "HISS": 0.31, "TASK": -0.08, "r²SCAN": -0.02}, {"member": "Sb in place of the Si", "note": "In HSE06 these two charges are never the lowest together.", "HSE06": 1.21, "HISS": 1.42, "TASK": 0.89, "r²SCAN": 0.86}], "agreement": {"margin": 0.05, "HISS against HSE06": {"on_each_member's_sign": {"agree": 4, "disagree": 0}, "on_each_pair's_order": {"agree": 5, "disagree": 0, "too_close_to_tell": 1}, "mean_difference": 0.177, "mean_absolute_difference_as_percent_of_the_mean_size": 19.6, "mean_absolute_difference_in_changes_between_members_as_percent_of_their_mean_size": 5.2}, "TASK against HSE06": {"on_each_member's_sign": {"agree": 3, "disagree": 1}, "on_each_pair's_order": {"agree": 5, "disagree": 1}, "mean_difference": -0.377, "mean_absolute_difference_as_percent_of_the_mean_size": 41.6, "mean_absolute_difference_in_changes_between_members_as_percent_of_their_mean_size": 24.5}, "r²SCAN against HSE06": {"on_each_member's_sign": {"agree": 3, "disagree": 0, "too_close_to_tell": 1}, "on_each_pair's_order": {"agree": 5, "disagree": 0, "too_close_to_tell": 1}, "mean_difference": -0.345, "mean_absolute_difference_as_percent_of_the_mean_size": 38.0, "mean_absolute_difference_in_changes_between_members_as_percent_of_their_mean_size": 23.7}}}, {"quantity": "the level 0/−2 with the passivant, in eV over the valence edge of Si", "methods_and_checks": ["Plane-wave PAW DFT, with waves that fade out about a cutoff of 510 eV and end at 561, the one k-point (¼, ¼, ¼) and 0.01 eV of Gaussian smearing. The meta-GGA r²SCAN and the screened hybrid HSE06 each relaxed all the atoms, at a fixed lattice. The learned potential PET-MAD proposed the forms. Each defect is in its lowest held charge, and a group such as OH is whole unless a note says otherwise. A layer's band edges are calculated apart, in the same functional on a k-mesh, and lined up by the potential at its inner atoms. They are the bulk material's, and lack a thin layer's confinement, though a monolayer's are those of the lone sheet. A crystal's have r²SCAN's shift from spin–orbit coupling, which nothing else has, and a glass's lie in the tails of its bands. Against 10 measured activation energies of H₂'s reaction with dangling bonds and of the H's loss, with zero-point terms, HSE06 was 0.35 eV off on average (16% of their size). That missed our marks, but beat predicting no change between like cases. The others' mean misses were: HISS 0.36 eV (17%), r²SCAN 0.39 eV (18%). At the Si and Ge of a channel, its barriers counted from H₂ in the gas were on average 0.33 eV too low (21%), and its energies to free an H atom 0.48 eV too high (18%). Some of the measured barriers count from H₂ dissolved in the oxide, which could move that first error by 0.1 eV (6%) either way. Those are all in Si, SiGe, SiC or SiO₂, and no other material's, passivant's or step's energy was checked. r²SCAN's anharmonic X–H stretches were on average 2.6% from 12 measured ones, some of them on free surfaces. That failed our check, as it did no better between like cases than predicting no change. Against 10 measured levels of dangling bonds at Si and SiC under SiO₂, HSE06 was 0.58 eV off on average (28% of the gap). That failed our check, as it did no better between like cases than predicting no change. On Si its +1/0 levels were on average 0.31 eV too low (28%), and its 0/−1 levels 0.13 eV too high (12%). On SiC those of a C adatom over a second-layer C, which may not be the measured centre, were 2.01 eV too high (62%). Against 46 measured levels of main-group defects in bulk crystals, placed in the middle of such stacks' channels, HSE06 gave a value for 43, and was 0.13 eV off on average (7% of the gap). That missed our marks, but beat predicting no change between like cases. Against 24 measured levels of transition metals placed likewise, HSE06 was 0.18 eV off on average (13% of the gap). That passed our check. Against 9 measured levels in insulators, which are less surely assigned, HSE06 gave a value for 7, and was 0.54 eV off on average (8% of the insulator's calculated gap), mostly too low. That missed our marks, but beat predicting no change between like cases. Against 36 measured valence offsets at insulators, HSE06 was 0.73 eV off on average (36% of their size), mostly too low. That missed our marks, but beat predicting no change between like cases. HSE06's isotropic hyperfine couplings were a median of 22% from 9 measured ones. That missed our marks, but beat predicting no change between like cases. For HfO₂ on Si(001), the HSE06 barrier for holes from Si into amorphous HfO₂, as a mean over its interfaces, is 0.20 eV (8%) under the median of 6 laboratories' measurements, which span 0.6 eV. For HfO₂ on Si(001), the HSE06 barrier for electrons from the valence edge of Si into amorphous HfO₂, as a mean over its interfaces, is 0.07 eV (2%) under one laboratory's measurement. "], "members": [{"member": "As in place of the Si", "HSE06": 0.95, "HISS": 1.18, "TASK": 0.61, "r²SCAN": 0.61}, {"member": "P in place of the Si", "HSE06": 1.03, "HISS": 1.28, "TASK": 0.66, "r²SCAN": 0.68}, {"member": "Sb in place of the Si", "HSE06": 1.17, "HISS": 1.41, "TASK": 0.95, "r²SCAN": 0.87}], "agreement": {"margin": 0.05, "HISS against HSE06": {"on_each_member's_sign": {"agree": 3, "disagree": 0}, "on_each_pair's_order": {"agree": 3, "disagree": 0}, "mean_difference": 0.24, "mean_absolute_difference_as_percent_of_the_mean_size": 22.9, "mean_absolute_difference_in_changes_between_members_as_percent_of_their_mean_size": 9.1}, "TASK against HSE06": {"on_each_member's_sign": {"agree": 3, "disagree": 0}, "on_each_pair's_order": {"agree": 2, "disagree": 0, "too_close_to_tell": 1}, "mean_difference": -0.31, "mean_absolute_difference_as_percent_of_the_mean_size": 29.5, "mean_absolute_difference_in_changes_between_members_as_percent_of_their_mean_size": 68.2}, "r²SCAN against HSE06": {"on_each_member's_sign": {"agree": 3, "disagree": 0}, "on_each_pair's_order": {"agree": 3, "disagree": 0}, "mean_difference": -0.33, "mean_absolute_difference_as_percent_of_the_mean_size": 31.4, "mean_absolute_difference_in_changes_between_members_as_percent_of_their_mean_size": 22.7}}}, {"quantity": "the level −1/−2 with the passivant, in eV over the valence edge of Si", "methods_and_checks": ["Plane-wave PAW DFT, with waves that fade out about a cutoff of 510 eV and end at 561, the one k-point (¼, ¼, ¼) and 0.01 eV of Gaussian smearing. The meta-GGA r²SCAN and the screened hybrid HSE06 each relaxed all the atoms, at a fixed lattice. The learned potential PET-MAD proposed the forms. Each defect is in its lowest held charge, and a group such as OH is whole unless a note says otherwise. A layer's band edges are calculated apart, in the same functional on a k-mesh, and lined up by the potential at its inner atoms. They are the bulk material's, and lack a thin layer's confinement, though a monolayer's are those of the lone sheet. A crystal's have r²SCAN's shift from spin–orbit coupling, which nothing else has, and a glass's lie in the tails of its bands. Against 10 measured activation energies of H₂'s reaction with dangling bonds and of the H's loss, with zero-point terms, HSE06 was 0.35 eV off on average (16% of their size). That missed our marks, but beat predicting no change between like cases. The others' mean misses were: HISS 0.36 eV (17%), r²SCAN 0.39 eV (18%). At the Si and Ge of a channel, its barriers counted from H₂ in the gas were on average 0.33 eV too low (21%), and its energies to free an H atom 0.48 eV too high (18%). Some of the measured barriers count from H₂ dissolved in the oxide, which could move that first error by 0.1 eV (6%) either way. Those are all in Si, SiGe, SiC or SiO₂, and no other material's, passivant's or step's energy was checked. r²SCAN's anharmonic X–H stretches were on average 2.6% from 12 measured ones, some of them on free surfaces. That failed our check, as it did no better between like cases than predicting no change. Against 10 measured levels of dangling bonds at Si and SiC under SiO₂, HSE06 was 0.58 eV off on average (28% of the gap). That failed our check, as it did no better between like cases than predicting no change. On Si its +1/0 levels were on average 0.31 eV too low (28%), and its 0/−1 levels 0.13 eV too high (12%). On SiC those of a C adatom over a second-layer C, which may not be the measured centre, were 2.01 eV too high (62%). Against 46 measured levels of main-group defects in bulk crystals, placed in the middle of such stacks' channels, HSE06 gave a value for 43, and was 0.13 eV off on average (7% of the gap). That missed our marks, but beat predicting no change between like cases. Against 24 measured levels of transition metals placed likewise, HSE06 was 0.18 eV off on average (13% of the gap). That passed our check. Against 9 measured levels in insulators, which are less surely assigned, HSE06 gave a value for 7, and was 0.54 eV off on average (8% of the insulator's calculated gap), mostly too low. That missed our marks, but beat predicting no change between like cases. Against 36 measured valence offsets at insulators, HSE06 was 0.73 eV off on average (36% of their size), mostly too low. That missed our marks, but beat predicting no change between like cases. HSE06's isotropic hyperfine couplings were a median of 22% from 9 measured ones. That missed our marks, but beat predicting no change between like cases. For HfO₂ on Si(001), the HSE06 barrier for holes from Si into amorphous HfO₂, as a mean over its interfaces, is 0.20 eV (8%) under the median of 6 laboratories' measurements, which span 0.6 eV. For HfO₂ on Si(001), the HSE06 barrier for electrons from the valence edge of Si into amorphous HfO₂, as a mean over its interfaces, is 0.07 eV (2%) under one laboratory's measurement. "], "members": [{"member": "As in place of the Si", "note": "In HSE06 these two charges are never the lowest together.", "HSE06": 0.93, "HISS": 1.21, "TASK": 0.7, "r²SCAN": 0.65}, {"member": "P in place of the Si", "note": "In HSE06 these two charges are never the lowest together.", "HSE06": 0.78, "HISS": 1.08, "TASK": 0.52, "r²SCAN": 0.52}, {"member": "Sb in place of the Si", "note": "In HSE06 these two charges are never the lowest together.", "HSE06": 1.13, "HISS": 1.4, "TASK": 1.0, "r²SCAN": 0.88}], "agreement": {"margin": 0.05, "HISS against HSE06": {"on_each_member's_sign": {"agree": 3, "disagree": 0}, "on_each_pair's_order": {"agree": 3, "disagree": 0}, "mean_difference": 0.283, "mean_absolute_difference_as_percent_of_the_mean_size": 29.9, "mean_absolute_difference_in_changes_between_members_as_percent_of_their_mean_size": 8.6}, "TASK against HSE06": {"on_each_member's_sign": {"agree": 3, "disagree": 0}, "on_each_pair's_order": {"agree": 3, "disagree": 0}, "mean_difference": -0.207, "mean_absolute_difference_as_percent_of_the_mean_size": 21.8, "mean_absolute_difference_in_changes_between_members_as_percent_of_their_mean_size": 37.1}, "r²SCAN against HSE06": {"on_each_member's_sign": {"agree": 3, "disagree": 0}, "on_each_pair's_order": {"agree": 3, "disagree": 0}, "mean_difference": -0.263, "mean_absolute_difference_as_percent_of_the_mean_size": 27.8, "mean_absolute_difference_in_changes_between_members_as_percent_of_their_mean_size": 8.6}}}, {"quantity": "the binding energy against the free atoms or radicals, in eV, with the Fermi level at mid-gap in Si", "methods_and_checks": ["Plane-wave PAW DFT, with waves that fade out about a cutoff of 510 eV and end at 561, the one k-point (¼, ¼, ¼) and 0.01 eV of Gaussian smearing. The meta-GGA r²SCAN and the screened hybrid HSE06 each relaxed all the atoms, at a fixed lattice. The learned potential PET-MAD proposed the forms. Each defect is in its lowest held charge, and a group such as OH is whole unless a note says otherwise. A layer's band edges are calculated apart, in the same functional on a k-mesh, and lined up by the potential at its inner atoms. They are the bulk material's, and lack a thin layer's confinement, though a monolayer's are those of the lone sheet. A crystal's have r²SCAN's shift from spin–orbit coupling, which nothing else has, and a glass's lie in the tails of its bands. Against 10 measured activation energies of H₂'s reaction with dangling bonds and of the H's loss, with zero-point terms, HSE06 was 0.35 eV off on average (16% of their size). That missed our marks, but beat predicting no change between like cases. The others' mean misses were: HISS 0.36 eV (17%), r²SCAN 0.39 eV (18%). At the Si and Ge of a channel, its barriers counted from H₂ in the gas were on average 0.33 eV too low (21%), and its energies to free an H atom 0.48 eV too high (18%). Some of the measured barriers count from H₂ dissolved in the oxide, which could move that first error by 0.1 eV (6%) either way. Those are all in Si, SiGe, SiC or SiO₂, and no other material's, passivant's or step's energy was checked. r²SCAN's anharmonic X–H stretches were on average 2.6% from 12 measured ones, some of them on free surfaces. That failed our check, as it did no better between like cases than predicting no change. Against 10 measured levels of dangling bonds at Si and SiC under SiO₂, HSE06 was 0.58 eV off on average (28% of the gap). That failed our check, as it did no better between like cases than predicting no change. On Si its +1/0 levels were on average 0.31 eV too low (28%), and its 0/−1 levels 0.13 eV too high (12%). On SiC those of a C adatom over a second-layer C, which may not be the measured centre, were 2.01 eV too high (62%). Against 46 measured levels of main-group defects in bulk crystals, placed in the middle of such stacks' channels, HSE06 gave a value for 43, and was 0.13 eV off on average (7% of the gap). That missed our marks, but beat predicting no change between like cases. Against 24 measured levels of transition metals placed likewise, HSE06 was 0.18 eV off on average (13% of the gap). That passed our check. Against 9 measured levels in insulators, which are less surely assigned, HSE06 gave a value for 7, and was 0.54 eV off on average (8% of the insulator's calculated gap), mostly too low. That missed our marks, but beat predicting no change between like cases. Against 36 measured valence offsets at insulators, HSE06 was 0.73 eV off on average (36% of their size), mostly too low. That missed our marks, but beat predicting no change between like cases. HSE06's isotropic hyperfine couplings were a median of 22% from 9 measured ones. That missed our marks, but beat predicting no change between like cases. For HfO₂ on Si(001), the HSE06 barrier for holes from Si into amorphous HfO₂, as a mean over its interfaces, is 0.20 eV (8%) under the median of 6 laboratories' measurements, which span 0.6 eV. For HfO₂ on Si(001), the HSE06 barrier for electrons from the valence edge of Si into amorphous HfO₂, as a mean over its interfaces, is 0.07 eV (2%) under one laboratory's measurement. "], "members": [{"member": "Br", "note": "The stack was built round an H atom at this site, so a larger passivant may have less room than one that was there as the insulator grew. In HSE06 the passivant isn't only a cap, as it also bonds to other atoms: in charge 0, Hf146. Such a charge's energies aren't those of one bond.", "HSE06": 2.92, "HISS": 2.99, "r²SCAN": 3.11}, {"member": "CH₃", "note": "The stack was built round an H atom at this site, so a larger passivant may have less room than one that was there as the insulator grew.", "HSE06": 2.8, "HISS": 2.88, "r²SCAN": 2.82}, {"member": "Cl", "note": "The stack was built round an H atom at this site, so a larger passivant may have less room than one that was there as the insulator grew. In HSE06 the passivant isn't only a cap, as it also bonds to other atoms: in charge 0, Hf146. Such a charge's energies aren't those of one bond.", "HSE06": 3.8, "HISS": 3.87, "r²SCAN": 3.97}, {"member": "F", "note": "The stack was built round an H atom at this site, so a larger passivant may have less room than one that was there as the insulator grew.", "HSE06": 6.09, "HISS": 6.22, "r²SCAN": 6.25}, {"member": "H", "HSE06": 3.6, "HISS": 3.67, "r²SCAN": 3.63}, {"member": "NH₂", "note": "The stack was built round an H atom at this site, so a larger passivant may have less room than one that was there as the insulator grew.", "HSE06": 3.97, "HISS": 4.08, "r²SCAN": 4.05}, {"member": "O", "note": "At mid-gap HSE06 has the charge 0 when bare, and −1 with the passivant. The stack was built round an H atom at this site, so a larger passivant may have less room than one that was there as the insulator grew. In HSE06 the passivant isn't only a cap, as it also bonds to other atoms: in charge −1, Hf146. Such a charge's energies aren't those of one bond.", "HSE06": 6.28, "HISS": 6.22, "r²SCAN": 6.67}, {"member": "OH", "note": "The stack was built round an H atom at this site, so a larger passivant may have less room than one that was there as the insulator grew.", "HSE06": 5.17, "HISS": 5.3, "r²SCAN": 5.3}, {"member": "S", "note": "At mid-gap HSE06 has the charge 0 when bare, and −1 with the passivant. The stack was built round an H atom at this site, so a larger passivant may have less room than one that was there as the insulator grew. In HSE06 the passivant isn't only a cap, as it also bonds to other atoms: in charge +1, Si93; in charge 0, Si93 and Hf146; in charge −1, Hf146 and Hf163. Such a charge's energies aren't those of one bond. With the passivant: In HSE06's charge +1 every held start rebonded, so that the defect left the site at which it was made, or spread into the glass. A level to a charge that stayed includes that rearrangement, which needn't be undone when the carrier returns.", "HSE06": 4.22, "HISS": 4.12, "r²SCAN": 4.51}, {"member": "SH", "note": "The stack was built round an H atom at this site, so a larger passivant may have less room than one that was there as the insulator grew. In HSE06 the passivant isn't only a cap, as it also bonds to other atoms: in charge 0, Hf146 and Hf163. Such a charge's energies aren't those of one bond.", "HSE06": 2.91, "HISS": 2.99, "r²SCAN": 3.05}], "agreement": {"margin": 0.05, "all methods": {"on_each_member's_sign": {"agree": 10, "disagree": 0}, "on_each_pair's_order": {"agree": 42, "disagree": 0, "too_close_to_tell": 3}}, "HISS against HSE06": {"on_each_member's_sign": {"agree": 10, "disagree": 0}, "on_each_pair's_order": {"agree": 42, "disagree": 0, "too_close_to_tell": 3}, "mean_difference": 0.058, "mean_absolute_difference_as_percent_of_the_mean_size": 2.2, "mean_absolute_difference_in_changes_between_members_as_percent_of_their_mean_size": 5.4}, "r²SCAN against HSE06": {"on_each_member's_sign": {"agree": 10, "disagree": 0}, "on_each_pair's_order": {"agree": 44, "disagree": 0, "too_close_to_tell": 1}, "mean_difference": 0.16, "mean_absolute_difference_as_percent_of_the_mean_size": 3.8, "mean_absolute_difference_in_changes_between_members_as_percent_of_their_mean_size": 8.7}}}]}